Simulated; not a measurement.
{"formula": "La2MgNbO6", "space_group": "R-3", "property": "relaxed structure and formation energy", "method": {"name": "r²SCAN", "program": "dft", "known_error": "On oxides and halides in our tests, it missed measured formation enthalpies by 0.07 eV per atom and volumes by 1% on average. Its competing phases and elements may have used any of our builds. Put on one zero, their energies agreed within 0.13 meV per atom in nine of ten, but about one magnetic run in fifty ended in another state."}, "notes": ["A learned potential took the relaxation's first steps, and DFT finished it. No distortion of lower symmetry was looked for, except any that an order of spins or orbitals brings, so the crystal may be unstable against one.", "The hull is built from a list of measured and predicted phases of these elements, in the same method. Most of those were relaxed by a learned potential and then loosely by DFT, which in a few left the potential's cell as it was.", "In our tests the cohesive energies of 22 transition metals missed by 0.4 eV per atom on average, and a compound carries its elements' errors in proportion.", "Through its 9 O, La shares faces with 1 Mg and 1 Nb, edges with 6 La, 3 Mg and 3 Nb, and corners with 6 La. Through its 6 O, Mg shares faces with 2 La, edges with 6 La, and corners with 6 Nb. Through its 6 O, Nb shares faces with 2 La, edges with 6 La, and corners with 6 Mg.", "Its gap is called direct or indirect in the zone of the magnetic cell, which is twice as large as the crystal's primitive cell and folds its bands.", "r²SCAN can choose the wrong magnetic order, or give one to a crystal that really has none."], "caution": "Some of these results are doubtful; see the notes after them.", "values": {"formation_energy_eV_per_atom": -3.326, "energy_above_hull_meV_per_atom": 45, "cohesive_energy_eV_per_atom": 6.63, "band_gap_eV": 0.87, "gap_is_direct": false, "least_direct_gap_eV": 0.94, "density_g_per_cm3": 6.4, "volume_Å3_per_atom": 12.75, "magnetic_order": "antiferromagnetic", "kind_of_order_is_decided_in_this_method": true, "net_moment_μB_per_formula_unit": 0.0, "dimensions_of_bonding": 3, "is_polar": false, "nearest_neighbours_Å": {"Nb–O": 2.04, "Mg–O": 2.07, "La–O": 2.4}, "neighbours": {"La": "9 O (3 at 2.40, 3 at 2.80 and 3 at 2.83 Å) [3 more O at 3.36 Å]", "Mg": "6 O at 2.07 Å [MgO₆ octahedron]", "Nb": "6 O at 2.04 Å [NbO₆ octahedron, angles 85 to 95°]", "O": "1 Nb at 2.04 Å, 1 Mg at 2.07 Å and 3 La (1 at 2.40, 1 at 2.80 and 1 at 2.83 Å)"}, "shortest_distances_of_other_pairs_Å": {"La–Nb": 3.31, "La–Mg": 3.34, "La–La": 3.98, "Mg–Nb": 4.0}, "lowest_mixture_of_other_formulas": [{"formula": "La3NbO7", "space_group": "Pnma", "share_of_atoms": 0.7, "formation_energy_eV_per_atom": -3.578, "structure_is_from": "the Materials Project"}, {"formula": "MgO", "space_group": "Fm-3m", "share_of_atoms": 0.2, "formation_energy_eV_per_atom": -2.973, "structure_is_from": "the Materials Project"}, {"formula": "LaNb3O6", "space_group": "P-62m", "share_of_atoms": 0.091, "formation_energy_eV_per_atom": -2.992, "structure_is_from": "our own calculations"}, {"formula": "Nb", "share_of_atoms": 0.009}], "energy_above_that_mixture_meV_per_atom": 45}, "structure": {"cell": {"a": 5.759, "c": 13.313}, "sites": [["La", "6c", 0, 0, 0.2511], ["Mg", "3a", 0, 0, 0], ["Nb", "3b", 0, 0, 0.5], ["O", "18f", 0.0009, 0.4173, 0.7522]], "relaxed_in": "r²SCAN", "before_relaxation": {"source": "a calculated one from the Alexandria database", "space_group": "R-3", "cell": {"a": 5.807, "c": 13.445}, "sites": [["La", "6c", 0, 0, 0.2518], ["Mg", "3a", 0, 0, 0], ["Nb", "3b", 0, 0, 0.5], ["O", "18f", 0.0004, 0.4123, 0.7517]]}}, "notes_on_the_results": {"notes": ["The formation energy is relative to double hcp La, hcp Mg, bcc Nb and O₂ molecules.", "Another structure of this formula, one from the Materials Project in space group P2_1/c, lies 13 meV per atom below the crystal. That structure has a formation energy of −3.339 eV per atom and 12.8 Å³ per atom, and is listed with 20 atoms in its primitive cell. On its own mesh of k-points, that structure's gap is 0.6 eV in r²SCAN (a full calculation may find another magnetic order, and a gap that differs by about 1 eV).", "Without a U, the gap in r²SCAN of a compound with moments on an open d shell can be several times too narrow."]}, "run_times": {"relaxation_and_ground_state": ["The learned potential PET-MAD, first guess at the structure, which DFT may not use (10 atoms): 11 s on 4 vCPUs (AMD EPYC).", "r²SCAN single point, 5 runs: from 6 s (10 atoms, 98 k-points, light settings) to 11 s (20 atoms, 49 k-points, spin-polarised, light settings) on 4 vCPUs (AMD EPYC), summing to 42 s.", "r²SCAN single point, 5 runs (spin-polarised): from 8 s (10 atoms, 400 k-points) to 11 s (20 atoms, 200 k-points) on 16 vCPUs (AMD EPYC), summing to 46 s.", "r²SCAN relaxation (10 atoms, 162 k-points, spin-polarised, 7 steps): 10 s on 16 vCPUs (AMD EPYC).", "r²SCAN single point with band energies, 2 runs (20 atoms, 200 k-points, spin-polarised): 18 s (bands at 45 k-points) and 25 s (bands at 98 k-points) on 16 vCPUs (AMD EPYC).", "Together these used 30 vCPU-minutes."]}}